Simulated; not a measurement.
{"formula": "ZrFe2SiP", "space_group": "I4mm", "property": "optical response and colour of a metal", "method": {"name": "r²SCAN", "program": "dft", "known_error": "In our tests on 21 metals, its reflectance near 633 nm missed the measured one by 4 percentage points in the median, but by 19 to 28 in copper, TiN and AuAl₂, and in an earlier test by 38 in VN."}, "notes": ["The spectrum is that of independent particles, without local fields or spin–orbit coupling. The free electrons' damping isn't calculated, but taken as 0.1 eV. The transitions between bands are smeared by 0.1 eV, and their lifetimes, which would smooth peaks and dips, are left out.", "A reflectance is a flat surface's at normal incidence, and the colour is that of its mirror reflection in daylight. They and ε are means over polarisations. The film is free-standing and has that mean ε, and the sunlight is AM1.5G. The sphere is far smaller than the wavelength, and a value for a range is a mean over photon energy. The dip is the lowest clear local minimum from 390 to 750 nm, and its place is only rough.", "These are the figures of the magnetic order that is given, and can change much with that order. The plasma energy and colour can be far off if the moments are false.", "The lowest plasmon is taken as the first energy at which ε₁ rises through zero with an ε₂ under 2, or under 5 if that zero is sharp. The strongest peak of energy loss can lie far higher. Over 8 eV ε₁ often grazes zero, so the plasmon can be many eV wide, and another zero could have counted. Its energy hasn't been tested against measurement.", "The remaining notes are on the crystal's structure and ground state.", "r²SCAN puts the magnetic metals Cr, Fe and Co too low in energy beside many of their compounds, so one that has been made can seem unstable, most of all where that element is among its competing phases."], "caution": "The crystal's structure or ground state is in some doubt; see the notes after the results.", "structure": {"cell": {"a": 3.78, "c": 9.203}, "sites": [["Zr", "2a", 0, 0, 0], ["Fe", "4b", 0, 0.5, 0.2457], ["Si", "2a", 0, 0, 0.3739], ["P", "2a", 0, 0, 0.6293]], "relaxed_in": "r²SCAN", "starting_structure": "a calculated one from the Open Quantum Materials Database"}, "values": {"unscreened_plasma_energy_of_free_electrons_eV": 3.06, "least_unscreened_plasma_energy_over_polarisations_eV": 2.75, "polarisation_of_plasmon_and_onset": "across c", "lowest_plasmon_eV": 21.12, "interband_onset_eV": null, "reflectance_percent": {"450 nm": 39, "550 nm": 42, "633 nm": 44, "650 nm": 45}, "permittivity_at_633_nm": {"ε1": 2.5, "ε2": 14}, "dip_in_reflectance": {"wavelength_nm": 490, "reflectance_percent": 38}, "interband_ε2": {"0.5 eV": 55, "0.75 eV": 40, "1 eV": 31, "1.25 eV": 24, "1.5 eV": 21, "2 eV": 13, "3 eV": 14, "5 eV": 9.2}, "colour_CIELAB": {"L*": 70, "a*": 2, "b*": 2, "C*": 3}, "sunlight_absorbed_by_an_opaque_piece_percent": 49, "daylight_through_a_10_nm_film_percent": 35, "width_of_hyperbolic_range_eV": 0.0, "absorption_of_a_small_sphere_in_water_um2_per_um3": {"400 to 700 nm": 14, "700 to 1350 nm": 6.4}, "mean_interband_ε2_from_800_to_2500_nm": 32}, "ground_state": {"method": "r²SCAN", "program": "dft", "energy_above_hull_meV_per_atom": 79, "magnetic_order": "antiferromagnetic"}, "notes_on_the_results": {"notes": ["The free electrons' plasma energy is 3.06 eV (3.2 across c and 2.7 along c). The plasmon is given for light polarised across c, where the crystal conducts best. That polarisation's ε₁ first rises through zero at 0.79 eV, but with an ε₂ of 31 that is too damped to count as a plasmon. The lowest zero that is sharp, or has little loss, is the plasmon at 21.12 eV.", "Up to 8 eV, the mean ε₂ of the transitions between bands has local peaks of 15 at 3.2 eV, 12 at 5.8 eV and 13 at 7.3 eV. For light polarised across c, the ε₂ of the transitions between bands is already over 1 at 0.3 eV, the lowest energy that is looked at, so no onset is given. A clear window, in which it stays under 1 just above the plasmon, is looked for only where the plasmon lies under 5 eV.", "At 633 nm, depending on the polarisation, it reflects 47% across c and 38% along c, a contrast of 10 points by the unrounded values.", "The absorption of a small sphere of it in water has no strong, clear peak between 0.5 and 5 eV, but rises to 37 μm² per μm³ by 5 eV. The sphere's plasmon needs ε₁ near −3.5 and a small ε₂.", "From 0.79 eV to 1.84 eV, ε₁ is negative for one polarisation and positive for another, and that is the widest of several such stretches. But to count as hyperbolic it has to be larger in size than ε₂ in both, and no such range is 0.05 eV wide. Within that stretch it comes nearest at 1.20 eV, where ε is 7.4 + 24i across c and −18 + 27i along c.", "The remaining notes are on the crystal's structure and ground state.", "DFT often gives a metal weak moments that the real one lacks, so this one's may not be real."]}, "run_times": {"this_property": ["r²SCAN single point with independent-particle optics (10 atoms, 648 k-points, 324-point k-mesh for the optics, 126 bands, k·p interpolation between the k-points, spin-polarised): 3.5 min on 4 vCPUs (AMD EPYC)."]}}